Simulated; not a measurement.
{"formula": "CsIrNbO6", "space_group": "Imma", "property": "magnetic ground state among collinear orders", "method": {"name": "r²SCAN", "program": "dft", "known_error": "On insulators without a U in our tests, it told rightly whether a magnet has a net moment or is an antiferromagnet in 124 of 135, missed measured ordered moments by 0.4 μB on average, and gave an order to 9 of 22 that really have none. Its competing phases and elements may have used any of our builds. Put on one zero, their energies agreed within 0.13 meV per atom in nine of ten, but about one magnetic run in fifty ended in another state."}, "notes": ["The moments are spins alone, and a site's is that within a sphere whose radius is about 0.4 of its atom's shortest bond. That holds only a third to three quarters of a 4d or 5d ion's spin.", "A label such as O1 counts that element's sites, in the structure's order.", "The values with spin–orbit coupling rest on a further run, with no atom moved and the spins started along c. All the others leave it out.", "The magnetic orders were compared without spin–orbit coupling, which is strong on Ir, and can change which is lowest."], "caution": "Some of these results are doubtful; see the notes after them.", "structure": {"cell": {"a": 7.216, "b": 7.386, "c": 10.43}, "sites": [["Cs", "4e", 0, 0.25, 0.6264], ["Ir", "4c", 0.25, 0.25, 0.25], ["Nb", "4a", 0, 0, 0], ["O", "4e", 0, 0.25, 0.3125], ["O", "4e", 0, 0.25, 0.9379], ["O", "16j", 0.1923, 0.067, 0.1272]], "relaxed_in": "r²SCAN", "starting_structure": "a calculated one from the Alexandria database"}, "values": {"magnetic_order": "antiferromagnetic", "kind_of_order_is_decided_in_this_method": true, "net_moment_μB_per_formula_unit": 0.0, "site_moments_μB": {"Ir": [0.97, -0.97], "O1": [0.24, -0.24, 0.0], "O2": [0.07, -0.07, 0.0], "O3": [0.3, -0.3, 0.1, -0.1]}, "with_spin_orbit": {"sizes_of_spin_moments_μB": {"Ir": 0.89, "O": {"from": 0.0, "to": 0.29}}}, "without_it_on_the_same_k_points": {"sizes_of_spin_moments_μB": {"Ir": 0.97, "O": {"from": 0.0, "to": 0.31}}}, "list_of_orders": [{"order": "spins opposed in none of the Ir–Ir pairs at 3.62 Å, all at 6.38 Å and none at 7.39 Å", "energy_meV_per_magnetic_atom": -4.6}, {"order": "spins opposed in none of the Ir–Ir pairs at 3.62 Å, half at 6.38 Å and all at 7.39 Å", "energy_meV_per_magnetic_atom": -3.8}, {"order": "parallel spins", "energy_meV_per_magnetic_atom": 0}, {"order": "the ground state's order (spins opposed in half of the Ir–Ir pairs at 3.62 Å, half at 6.38 Å and none at 7.39 Å)", "energy_meV_per_magnetic_atom": 8.9}, {"order": "spins opposed in all of the Ir–Ir pairs at 3.62 Å, all at 6.38 Å and none at 7.39 Å", "energy_meV_per_magnetic_atom": 27}]}, "ground_state": {"method": "r²SCAN", "program": "dft", "energy_above_hull_meV_per_atom": 19}, "notes_on_the_results": {"notes": ["By their coarse meshes of k-points, the list's energies can be several meV off.", "Spins are opposed in half of the Ir–Ir pairs at 3.61 Å. The spins form (101) layers 3.0 Å apart, two up and two down. The pairs that O bridges at over 140° are Ir–O–Ir at 3.61 Å (140°), half opposed.", "This is the lowest state found from nine collinear starts. The list's distances and energies, per Ir, are from rougher runs with fewer k-points, on the structure relaxed from parallel spins. With the two compared states relaxed and with the full k-points, this state lies 18.1 meV per Ir below parallel spins. The order that is lowest in the list ends 12.9 meV per Ir above this one. The list leaves out further states, from +9.3 up. In the list, the states at −3.8 and 0 are metals.", "In its magnetic order, a distortion shifts atoms by up to 0.09 Å, which is averaged out in the structure that is given. Before that averaging, Ir has 6 O at 1.87 to 1.95 Å.", "The ground state's band edges weren't searched for again with spin–orbit coupling, so its gap with that may be too wide.", "Without a U, the gap in r²SCAN of a compound with moments on an open d shell can be several times too narrow."]}}